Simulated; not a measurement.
{"formula": "MoAs2", "space_group": "C2/m", "property": "band gap", "method": {"name": "HSE06, without phonons or spin–orbit coupling", "program": "dft", "known_error": "In our tests HSE06 closed several narrow gaps, of up to 0.3 eV, and an optical one of 0.75 eV. A zero can also be false where the real crystal has a lower symmetry."}, "caution": "The crystal's structure or ground state is in some doubt; see the notes after the results.", "values": {"band_gap_eV": 0.0}, "measured": ["Measured: band gap 0 eV (a metal, no gap)."], "structure": {"cell": {"a": 9.066, "b": 3.328, "c": 7.74, "beta": 119.33}, "sites": [["Mo", "4i", 0.1542, 0, 0.2022], ["As", "4i", 0.1457, 0, 0.5316], ["As", "4i", 0.4031, 0, 0.1049]], "relaxed_in": "r²SCAN", "starting_structure": "a calculated one from the Alexandria database"}, "ground_state": {"method": "r²SCAN", "program": "dft", "energy_above_hull_meV_per_atom": 0, "band_gap_eV": 0.0, "magnetic_order": "none"}, "notes_on_the_results": {"notes": ["The remaining notes are on the crystal's structure and ground state.", "Learned potentials relaxed some other structures of this formula and put them higher, and DFT didn't calculate them, so one may still be lower."]}, "run_times": {"this_property": ["HSE06 single point with band energies (6 atoms, 180 k-points, bands at 9 k-points): 18 s on 16 vCPUs (AMD EPYC)."]}}